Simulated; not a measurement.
{"formula": "BiSc(BO3)2", "space_group": "R-3", "property": "point defect", "of": {"defect": "Zr on Sc's site"}, "method": {"name": "r²SCAN supercell at one k-point, searched from several starting structures in PBEsol, corrected for its size, and set against HSE06's band edges", "program": "VASP 6.6.1, with our DFT code for the band edges and the permittivity, and pydefect 0.10.1 for the correction"}, "notes": ["Charges from +1 to −3 were calculated, in a supercell of 80 atoms whose images lie 9.9 Å apart. There, at one mean-value k-point, away from Γ, VASP relaxed 19 defect structures with PBEsol, and then, with r²SCAN, the best at each charge that the defect held. A relaxation stops, often at its first step in the second functional, once it is predicted to gain under 4 meV more in the first or 8 meV in the second, and that gain is counted. One that runs out of steps may have up to 50 meV left. The size correction (after Kumagai and Oba) uses a static permittivity of 19 to 22 by axis.", "The band edges are HSE06's, by our DFT code, 5.1 eV apart. Aligned by the mean electrostatic potential, HSE06's valence-band top lies 0.59 eV below r²SCAN's, and its conduction-band bottom 0.35 eV above r²SCAN's, whose gap is 4.18 eV with the supercell's settings. These values leave out spin–orbit coupling, which narrows the ground state's gap by 0.79 eV. Unless it is said below, a deep level stays put while those edges move, so its depth changes by that edge's shift.", "Each charge's spin was chosen at a k-point that splits degenerate levels, and in PBEsol unless another came close there, so a higher one may be the true one. Only the nearest neighbours are listed, so longer bonds may be left out.", "The remaining notes are on the crystal's structure and ground state.", "With spin–orbit coupling a gap in r²SCAN is usually too narrow, so it needn't be nearer the real one than the gap without."], "caution": "Some of these results are doubtful; see the notes after them.", "structure": {"cell": {"a": 4.949, "c": 16.133}, "sites": [["Bi", "3a", 0, 0, 0], ["Sc", "3b", 0, 0, 0.5], ["B", "6c", 0, 0, 0.2438], ["O", "18f", 0.0341, 0.2937, 0.2448]], "relaxed_in": "r²SCAN", "starting_structure": "a calculated one, made by putting other elements into a structure from the Materials Project or the Crystallography Open Database and relaxing it with the learned potential PET-OMat"}, "values": {"stable_charges": null, "transition_levels": null, "formation_energy_with_fermi_level_at_valence_band_top_eV": null, "formation_energy_with_fermi_level_in_mid_gap_eV": null}, "ground_state": {"method": "r²SCAN", "program": "our DFT code", "energy_above_hull_meV_per_atom": 0, "magnetic_order": "none"}, "notes_on_the_results": {"notes": ["The defect's levels aren't settled, since at a charge of −1 the whole cell rearranged. Started from the same rearrangement, the perfect supercell gains nothing that matters in PBEsol, so the rearrangement is the defect's own, and reaches too far for this cell.", "The study goes on without counting those runs of the defect, so none of the numbers below is settled. As the Fermi level rises through the gap, the defect's charge goes from +1 to 0, then −3. (+1/0) lies 4.11 eV above the valence-band top and 1.02 eV below the conduction-band bottom: its electron traps itself on a single Bi (one with 6 O neighbours). That comes from the closed shell's own orbital, counted from the band edge, which avoids the self-interaction that spreads such a carrier. This level moves with that edge, so HSE06's shift is no part of its depth. (0/−3) lies 4.25 eV above the valence-band top and 0.88 eV below the conduction-band bottom. It takes more than one electron at once (negative U), and there the charge −1 lies 0.83 eV higher and −2 lies 0.23 eV higher. A missing state could only deepen the donor level.", "At a charge of +1, it has 6 O at 2.09 Å, where Sc had 6 O at 2.11 Å. At a charge of −3, it has 6 O at 2.16 to 2.34 Å, where Sc had 6 O at 2.11 Å, and lies 0.5 Å off the site, and one O atom has moved 1.7 Å off its site. At a charge of 0 the defect has the trapped electron. 71% of its orbital is on one Bi, with 8% on one O nearby. The Bi's 6 bonds to O, of 2.33 to 2.47 Å, lengthen by between 0.02 and 0.42 Å.", "Formation energy, not settled: 0.49 eV with the Fermi level in mid-gap (−2.07 eV at the valence-band top and −0.60 eV at the conduction-band bottom), under the conditions of growth that favour the defect most, with chemical potentials, counted from the elements at 0 K, of −6.69 eV for Zr and −6.40 eV for Sc, in equilibrium with elemental Bi, solid Bi₃B₅O₁₂ from the Materials Project, solid ScBO₃ from the Materials Project and solid ZrO₂ from the Materials Project. Where the energy is below zero, the defect would form until it had moved the Fermi level.", "At a charge of −3 the defect can capture a hole from the valence-band top, which frees 4.02 eV. Its luminescence isn't settled, since its levels aren't, so these numbers are only for information. The atoms then move, by 5.1 amu^½ Å in mass-weighted distance, and give 0.75 eV to phonons, so the emission peaks at 3.27 eV. Of that relaxation, 0.31 eV is the correction for the cell's size, mostly for the ions' polarisation beyond it. The motion and its forces are only those within the cell. By the forces that set off that motion, the phonons' mean energy is 56 meV, and so the Huang–Rhys factor is 13. That makes the band 0.48 eV wide at half its height in the cold, and 0.54 eV at 300 K. The two states' parabolas cross 3.6 eV up, which is the classical barrier to capture without light. Any error in HSE06's gap passes into these energies. This capture is at the level (−2/−3), 4.02 eV above the valence-band top and 1.11 eV below the conduction-band bottom. That isn't among the levels above, since the state at a charge of −2 misses being stable by 0.23 eV where it comes nearest. In that state, with one unpaired electron and 65% of the atoms' spin on one Zr and one Bi, it has 6 O at 2.15 to 2.27 Å, where Sc had 6 O at 2.11 Å, and lies 0.4 Å off the site, and one O atom has moved 1.6 Å off its site.", "At a charge of −1, −2 and −3 at least one starting structure didn't settle, or rearranged the whole cell, and is left out. Where Zr has a partly filled d or f shell, its levels are less sure, since r²SCAN misplaces such a shell.", "These further numbers aren't settled. Another state at a charge of −1 isn't counted, since the whole cell rearranged. If it is counted, then by r²SCAN's own states, at +1, 0, −1, −2 and −3, without the trapped one, the uncounted state at a charge of −1 misses being stable by 0.26 eV.", "The remaining notes are on the crystal's structure and ground state.", "Without spin–orbit coupling, a wide gap in r²SCAN of an oxide of Bi is typically within about 10% of the measured edge of absorption."], "on_the_method": {"known_error": "Twenty donors' levels were 0.15 eV from measured ones on average, but the seven deeper than 0.1 eV were 0.4 off and the worst 1.4; formation energies were 0.5 eV off for Schottky and Frenkel pairs, nearly all in halides, and a like calculation of neutral oxygen vacancies was 0.8 eV off."}}, "run_times": {"this_property": ["Our DFT code, r²SCAN single point (10 atoms, 98 k-points): 6 s on 4 vCPUs (AMD EPYC).", "Our DFT code, HSE06 single point with band energies (10 atoms, 4×4×4 k-mesh, bands at 2 k-points): 20 s on 16 vCPUs (AMD EPYC).", "Our DFT code, r²SCAN single point with band energies (10 atoms, 196 k-points, bands at 4 k-points): 7 s on 4 vCPUs (AMD EPYC).", "Our DFT code, r²SCAN DFPT Γ-point phonons, permittivity and Born charges with their ground state (10 atoms, 98 k-points, further k-points of its own for the field's response): 19 s on 16 vCPUs (AMD EPYC).", "pydefect, finite-size charge corrections, 34 runs: 2 to 3 s each on 4 vCPUs, summing to 81 s.", "Its runs, timed or not, include those on the perfect crystal, and any on an element, but not those behind its hull of competing phases."]}}